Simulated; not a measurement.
{"formula": "LaCu2", "space_group": "P6/mmm", "property": "relaxed structure and ground state", "method": {"name": "revPBE", "program": "dft", "in_general": "The crystal is relaxed with density functional theory in a plane-wave PAW code, using revPBE, a GGA functional, with spin. DFT starts from a learned potential's guess (PET-MAD or PET-OMat) where that lies near the starting structure, and from the starting structure too where the guess goes far. A few collinear magnetic orders are tried wherever a moment survives, and the relaxation keeps the starting symmetry unless such an order lowers it. All this is at 0 K, for perfectly ordered crystals, without zero-point energy, spin–orbit coupling, a Hubbard U or long-range dispersion forces."}, "values": {"volume_Å3_per_atom": 21.55, "density_g_per_cm3": 6.83, "formation_energy_eV_per_atom": -0.233, "band_gap_eV": 0.0, "magnetic_order": "none"}, "structure": {"cell": {"a": 4.38, "c": 3.891}, "sites": [["La", "1a", 0, 0, 0], ["Cu", "2d", "1/3", "2/3", 0.5]], "relaxed_in": "revPBE", "starting_structure": "a measured one from the Crystallography Open Database", "before_relaxation": {"space_group": "P6/mmm", "cell": {"a": 4.345, "c": 3.819}, "sites": [["La", "1a", 0, 0, 0], ["Cu", "2d", "1/3", "2/3", 0.5]]}}, "measured": ["Measured at an unlisted temperature: a = 4.345 Å and c = 3.819 Å (Cirafici and Palenzona, Journal of the Less-Common Metals 53, 199, 1977; COD 1524225). The relaxed volume is 3.5% larger."], "notes_on_the_results": {"notes": ["Relaxed LaCu₂: space group P6/mmm, 3 atoms in the primitive cell, 21.55 Å³ per atom, 6.83 g/cm³", "Neighbours: La has 12 Cu at 3.19 Å and 2 La at 3.89 Å. Cu has 3 Cu at 2.53 Å and 6 La at 3.19 Å.", "Formation energy: −0.233 eV per atom, from double hcp La (space group P6_3/mmc) and fcc Cu (space group Fm-3m).", "Magnetism: no moments. No lower state came from starting with parallel or opposed spins.", "Band gap (revPBE): none, so it is a metal. The density of states at the Fermi level, averaged over about 0.1 eV, is 0.64 per eV per atom."]}, "run_times": {"this_calculation": ["revPBE single point, 10 runs: from 2 s (3 atoms, 576 k-points, light settings) to 28 s (6 atoms, 288 k-points, spin-polarised, light settings) on 4 vCPUs (Intel Xeon), summing to 1.9 min.", "revPBE relaxation, 2 runs (3 atoms): 29 s (810 k-points, 6 steps) and 65 s (3,825 k-points, 5 steps) on 4 vCPUs (Intel Xeon).", "revPBE single point with band energies (3 atoms, 810 k-points, bands at 263 k-points): 10 s on 4 vCPUs (Intel Xeon).", "Together these used 15 vCPU-minutes."]}}